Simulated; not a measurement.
{"formula": "Zr4CSb2P", "space_group": "P-3m1", "property": "orbital make-up of the electronic states", "method": {"name": "r²SCAN, with Löwdin's projections of the states", "program": "our DFT code", "known_error": "In our tests on 61 crystals, our DFT code and VASP agreed within 0.05 eV on a centre and 1 point on a share nine times in ten, but another choice of orbitals often changes a share by 10 to 60% of itself, and typically moves a centre by 0.1 eV, or by 0.3 for an early metal's d and 0.7 for a metal's p."}, "notes": ["Our DFT code projects the states on free atoms' orbitals, made orthogonal by Löwdin's method, and our own script averages over energy, so counts and shares are approximate.", "A shell's centre is the mean energy of the middle 80% of its filled states, over all its element's atoms, and its marks are the means around their 10% and 90% points. Its count includes its share of the bonds, so a formally empty shell has one too.", "Energies are from the Fermi level, and states are counted down to −17 eV. A shell may have gaps between its marks, so its centre is a mean and needn't be a level. Weight in a distant band can pull a mark far out, and the centre too.", "Densities of states are of both spins, and are converged to about 5%, except beside narrow peaks and in dips. Those at the Fermi level are averaged over about 0.1 eV, so beside a steep edge they take in its tail.", "The rest of the states lies in shells that aren't named, such as most elements' outer s, or in no orbital, as between the atoms. Most metals' empty p shells aren't projected on, so their neighbours' counts and shares take in part of that weight.", "These states are calculated without spin–orbit coupling, which would split Sb 5p."], "values": {"filled_shells": {"Zr 4d": {"electrons_per_atom": 3.1, "centre_eV": null, "lower_mark_eV": null, "upper_mark_eV": -0.3}, "C 2p": {"electrons_per_atom": 3.3, "centre_eV": -2.84, "lower_mark_eV": -4.2, "upper_mark_eV": -2.0}, "Sb 5s": {"electrons_per_atom": 1.5, "centre_eV": -9.54, "lower_mark_eV": -10.6, "upper_mark_eV": -7.2}, "Sb 5p": {"electrons_per_atom": 3.6, "centre_eV": -2.82, "lower_mark_eV": -4.8, "upper_mark_eV": -0.6}, "P 3p": {"electrons_per_atom": 3.7, "centre_eV": -4.11, "lower_mark_eV": -5.4, "upper_mark_eV": -2.9}}, "states_at_the_fermi_level_per_eV_per_atom": 0.54, "mean_states_per_eV_per_atom_in_ranges_from_the_fermi_level": {"−1.5 to 0 eV": 0.47, "−0.3 to 0 eV": 0.68, "0 to 0.3 eV": 0.35, "0 to 1.5 eV": 0.36}, "shares_at_the_fermi_level_percent": {"Zr 4d": 69, "Sb 5p": 20, "C 2p": 3, "P 3p": 3, "Sb 5s": 1, "the rest": 4}, "states_at_the_fermi_level_per_eV_per_atom_of_its_element": {"Zr 4d": 0.74, "C 2p": 0.13, "Sb 5s": 0.019, "Sb 5p": 0.44, "P 3p": 0.12}}, "structure": {"cell": {"a": 3.65, "c": 13.624}, "sites": [["Zr", "2d", "1/3", "2/3", 0.0873], ["Zr", "2d", "1/3", "2/3", 0.3929], ["C", "1a", 0, 0, 0], ["Sb", "2d", "1/3", "2/3", 0.7577], ["P", "1b", 0, 0, 0.5]], "relaxed_in": "r²SCAN", "starting_structure": "a calculated one from the Open Quantum Materials Database"}, "ground_state": {"method": "r²SCAN", "program": "our DFT code", "energy_above_hull_meV_per_atom": 75, "magnetic_order": "none"}, "notes_on_the_results": {"notes": ["Part of Zr 4d lies far down, among the s bands, which pull its lower mark down to −7.4 eV, and can pull its centre too, which comes out at −2.60 eV, so neither is given as a value.", "Within 1.5 eV of the Fermi level the density of states, per eV and atom and averaged over about 0.1 eV, is highest (0.75) at −0.30 eV. It stays above half of that from −0.83 to +0.13 eV. Within 1.5 eV of the Fermi level it is lowest (0.16) at +0.35 eV."]}, "run_times": {"this_property": ["Our DFT code, r²SCAN single point with density of states (8 atoms, 363 k-points, 2,205-point k-mesh for the density of states): 12 s on 16 vCPUs (AMD EPYC)."]}}